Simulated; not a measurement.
{"formula": "Pb2OSe", "space_group": "Pnma", "property": "Bader charges", "method": {"name": "r²SCAN, with Bader's analysis of the density", "program": "our DFT code", "known_error": "In our tests on over 100 crystals, our DFT code's and VASP's mean charges of an element differed by 0.01 e in the median, and by about 0.3 e at most, in perchlorates, where our DFT code's match a calculation with all the electrons."}, "notes": ["Sites are numbered by element in the order of the structure's list, and are given only where an element's atoms differ by 0.05 e or more.", "A Bader charge is not an oxidation state: in a salt it's usually smaller, and in an alloy it also counts how the atoms share the space.", "Our own script averages the atoms' charges, and gives any maximum of the density on a bond between two like atoms of a non-metal or metalloid to those atoms.", "The values leave out spin–orbit coupling.", "The remaining notes are on the crystal's structure and ground state.", "With spin–orbit coupling a gap in r²SCAN is usually too narrow, so it needn't be nearer the real one than the gap without."], "caution": "The crystal's structure or ground state is in some doubt; see the notes after the results.", "structure": {"cell": {"a": 7.763, "b": 3.925, "c": 13.321}, "sites": [["Pb", "4c", 0.0912, 0.25, 0.2348], ["Pb", "4c", 0.243, 0.25, 0.9563], ["O", "4c", 0.3033, 0.25, 0.3644], ["Se", "4c", 0.0735, 0.25, 0.6385]], "relaxed_in": "r²SCAN", "starting_structure": "a calculated one from the Open Quantum Materials Database"}, "values": {"mean_charges_e": {"Pb": 1.07, "O": -1.24, "Se": -0.9}, "charges_of_unlike_sites_e": {"Pb1": 1.05, "Pb2": 1.1}, "mean_basin_volumes_Å3": {"Pb": 27.1, "O": 15.7, "Se": 31.5}}, "ground_state": {"method": "r²SCAN", "program": "our DFT code", "energy_above_hull_meV_per_atom": 119, "magnetic_order": "none"}, "notes_on_the_results": {"notes": ["The remaining notes are on the crystal's structure and ground state.", "Another structure of this formula, one from Alexandria in space group P2_1/m, lies 60 meV per atom below the crystal.", "Spin–orbit coupling narrows the gap in r²SCAN little, if at all. In our tests on such compounds of Pb, Bi or Po, that gap was typically 20 to 30% narrower than HSE06's, which may itself be too wide."]}, "run_times": {"this_property": ["Our DFT code, r²SCAN single point with Bader charges (16 atoms, 120 k-points): 63 s on 4 vCPUs (Intel Xeon)."]}}